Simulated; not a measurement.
{"formula": "Rb3Sb2Br9", "space_group": "P-3m1", "property": "band gap under pressure", "method": {"name": "r²SCAN+rVV10, from cells of slightly less and more volume with the shape and atoms relaxed, at 0 K", "program": "dft", "known_error": "In our tests of r²SCAN on nine mostly stiff crystals without moments, the gap's dE/d ln V was on average 1.0 eV from the measured one and its dE/dP 7 meV per GPa, though a soft crystal's error per GPa can be many times that."}, "notes": ["The slopes leave out spin–orbit coupling, which can change them.", "The remaining notes are on the crystal's structure and ground state.", "A real form can lie above another if it is made at high pressure or temperature. DFT can also misrank two forms, as r²SCAN puts rutile above anatase, and hcp Co above bcc.", "The gap of a halide in r²SCAN+rVV10 is typically 25 to 35% too narrow, by our tests.", "With spin–orbit coupling a gap in r²SCAN+rVV10 is usually too narrow, so it needn't be nearer the real one than the gap without."], "caution": "Some of these results are doubtful; see the notes after them.", "structure": {"cell": {"a": 7.736, "c": 9.597}, "sites": [["Rb", "1a", 0, 0, 0], ["Rb", "2d", "1/3", "2/3", 0.3329], ["Sb", "2d", "1/3", "2/3", 0.8072], ["Br", "3e", 0.5, 0, 0], ["Br", "6i", 0.1658, 0.8342, 0.6582]], "relaxed_in": "r²SCAN+rVV10", "starting_structure": "a calculated one from the Materials Project"}, "values": {"gap_slope_with_pressure_meV_per_GPa": -115, "gap_slope_with_log_volume_eV": 1.88, "least_direct_gap_slope_with_log_volume_eV": 1.88, "hydrostatic_bulk_modulus_GPa": 16.4}, "ground_state": {"method": "r²SCAN+rVV10", "program": "dft", "energy_above_hull_meV_per_atom": 14, "band_gap_eV": 1.97, "band_gap_with_spin_orbit_eV": 1.86, "magnetic_order": "none"}, "notes_on_the_results": {"notes": ["With 2% less and more volume (steps of 0.02 in ln V), and the shape and atoms relaxed, the pressure changes by +0.35 and −0.31 GPa, which is a bulk modulus of 16.4 GPa. Each 1% of volume changes a by 0.37% and c by 0.25%.", "The r²SCAN+rVV10 gap changes by −37 meV when squeezed and by +39 meV when stretched, so dE/d ln V is 1.88 eV and dE/dP is −114.9 meV per GPa.", "The gap stays direct, so the least direct gap has nearly the same slope.", "Its elastic constants didn't settle whether the structure is mechanically stable, and these results are for it with its symmetry kept.", "The remaining notes are on the crystal's structure and ground state.", "The crystal lies 14 meV per atom above another structure of this formula, one from the Materials Project in space group P2_1/c."]}, "run_times": {"this_property": ["r²SCAN+rVV10 relaxation in a fixed cell, 7 runs (14 atoms, 100 k-points): from 9 s (1 step) to 19 s (6 steps) on 16 vCPUs (AMD EPYC), summing to 92 s.", "r²SCAN+rVV10 single point with band energies, 3 runs (14 atoms, 18 k-points, bands at 14 k-points): 10 to 13 s each on 4 vCPUs (AMD EPYC), summing to 34 s.", "Together these used 27 vCPU-minutes."]}}